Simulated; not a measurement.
{"formula": "CaAg2", "space_group": "Imma", "property": "optical response and colour of a metal", "method": {"name": "r²SCAN", "program": "dft", "known_error": "In our tests on 21 metals, its reflectance near 633 nm missed the measured one by 4 percentage points in the median, but by 19 to 28 in copper, TiN and AuAl₂, and in an earlier test by 38 in VN."}, "notes": ["The spectrum is that of independent particles, without local fields or spin–orbit coupling. The free electrons' damping isn't calculated, but taken as 0.1 eV. The transitions between bands are smeared by 0.1 eV, and their lifetimes, which would smooth peaks and dips, are left out.", "A reflectance is a flat surface's at normal incidence, and the colour is that of its mirror reflection in daylight. They and ε are means over polarisations. The film is free-standing and has that mean ε, and the sunlight is AM1.5G. The sphere is far smaller than the wavelength, and a value for a range is a mean over photon energy.", "r²SCAN puts the filled d bands of Ag too high, so any transitions from them begin too low, in a true metal by some tenths of an eV.", "The lowest plasmon is taken as the first energy at which ε₁ rises through zero with an ε₂ under 2, or under 5 if that zero is sharp. The strongest peak of energy loss can lie far higher. Over 8 eV ε₁ often grazes zero, so the plasmon can be many eV wide, and another zero could have counted. Its energy hasn't been tested against measurement."], "caution": "The crystal's structure or ground state is in some doubt; see the notes after the results.", "structure": {"cell": {"a": 4.697, "b": 7.239, "c": 8.12}, "sites": [["Ca", "4e", 0, 0.25, 0.0459], ["Ag", "8h", 0, 0.0508, 0.6627]], "relaxed_in": "r²SCAN", "starting_structure": "a calculated one from the Materials Project"}, "values": {"unscreened_plasma_energy_of_free_electrons_eV": 5.25, "least_unscreened_plasma_energy_over_polarisations_eV": 4.75, "polarisation_of_plasmon_and_onset": "along a", "lowest_plasmon_eV": 8.53, "interband_onset_eV": null, "reflectance_percent": {"450 nm": 72, "550 nm": 76, "633 nm": 74, "650 nm": 73}, "permittivity_at_633_nm": {"ε1": -14, "ε2": 15}, "interband_ε2": {"0.5 eV": 65, "0.75 eV": 27, "1 eV": 16, "1.25 eV": 18, "1.5 eV": 21, "2 eV": 13, "3 eV": 3.1, "5 eV": 3.9}, "plasmonic_quality_−ε1/ε2_at_633_nm": 0.96, "colour_CIELAB": {"L*": 90, "a*": -1, "b*": 2, "C*": 3}, "sunlight_absorbed_by_an_opaque_piece_percent": 28, "daylight_through_a_10_nm_film_percent": 35, "width_of_hyperbolic_range_eV": 0.0, "absorption_of_a_small_sphere_in_water_um2_per_um3": {"400 to 700 nm": 32, "700 to 1350 nm": 5.8}, "mean_interband_ε2_from_800_to_2500_nm": 25}, "ground_state": {"method": "r²SCAN", "program": "dft", "energy_above_hull_meV_per_atom": 0, "magnetic_order": "none"}, "notes_on_the_results": {"notes": ["The free electrons' plasma energy is 5.25 eV (5.9 along a, 4.8 along b and 5.0 along c). The plasmon is given for light polarised along a, where the crystal conducts best. That polarisation's ε₁ first rises through zero at 3.86 eV, but with an ε₂ of 2.2 that is too damped to count as a plasmon. With such a loss a zero counts only if its width is under a fifth of its energy, and this one's is 1.15 eV. The lowest zero that is sharp, or has little loss, is the plasmon at 8.53 eV.", "Up to 8 eV, the mean ε₂ of the transitions between bands has local peaks of 21 at 1.6 eV and 4.0 at 5.2 eV. For light polarised along a, the ε₂ of the transitions between bands is already over 1 at 0.3 eV, the lowest energy that is looked at, so no onset is given. A clear window, in which it stays under 1 just above the plasmon, is looked for only where the plasmon lies under 5 eV.", "At 633 nm, by axis, ε is −17 + 9.7i along a, −6.0 + 24i along b and −20 + 11i along c. Depending on the polarisation, it reflects 80% along a, 61% along b and 82% along c, a contrast of 20 points by the unrounded values.", "Between 0.5 and 5 eV, a small sphere of it in water absorbs with its most prominent peak at 3.29 eV, where its cross-section for each volume is 147 μm² per μm³ and ε is −3.2 + 1.8i for the polarisation that absorbs most. The sphere's plasmon needs ε₁ near −3.5 and a small ε₂.", "From 4.89 eV to 5.88 eV, ε₁ is negative for one polarisation and positive for another, and that is the widest of several such stretches. But to count as hyperbolic it has to be larger in size than ε₂ in both, and no such range is 0.05 eV wide. Within that stretch it comes nearest at 5.48 eV, where ε is −0.90 + 4.2i along a, 0.83 + 3.9i along b and −0.58 + 3.8i along c.", "The remaining notes are on the crystal's structure and ground state.", "Learned potentials relaxed some other structures of this formula and put them higher, and DFT didn't calculate them, so one may still be lower."]}, "run_times": {"this_property": ["r²SCAN single point with independent-particle optics (6 atoms, 500 k-points, 50 empty bands): 8.8 min on 4 vCPUs (AMD EPYC)."]}}